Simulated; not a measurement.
{"formula": "SrZn(CN2)2", "space_group": "Cmcm", "property": "infrared spectrum", "method": {"name": "r²SCAN, from the harmonic vibrations at Γ and the Born charges", "program": "dft", "known_error": "In our tests of r²SCAN on 200 measured infrared and Raman lines of 41 crystals, half of the frequencies were within 1.6% and nine in ten within 7%, soft ones worst, but no intensity was compared with a measurement."}, "notes": ["By symmetry, the optical modes are 7Ag + 6B1g + B2g + 7B3g, seen in Raman spectra alone; 8B1u + 8B2u + 6B3u, seen in infrared spectra alone; and 2Au, seen in neither.", "Only a few kinds of bond are examined in naming a mode's motion, so it may also stretch others.", "The lines are at their harmonic, transverse frequencies, and a negative one is imaginary. Stability away from Γ wasn't calculated. Intensities are areas, averaged over directions and for a mole of the formula as it's written. A relative one has the largest as 100, and is null where symmetry forbids the line. Brackets give the direction of the field that is absorbed. Only the main shares of the kinetic energy are given.", "The remaining notes are on the crystal's structure and ground state.", "The gap in r²SCAN is typically 20 to 30% too narrow, by our tests."], "caution": "Some of these results are doubtful; see the notes after them.", "values": {"infrared_active_lines": 22, "strongest_line_cm-1": null, "as_calculated_for_the_unstable_structure": {"strongest_line_cm-1": 2093, "its_intensity_km_per_mol": 6860, "total_intensity_km_per_mol": 8663, "highest_polar_longitudinal_frequency_cm-1": 2247, "lines": [{"frequency_cm-1": -43, "symmetry": "B1u (∥ c)", "relative_intensity": 1, "raman_active": false, "kinetic_energy": "N 50%, Sr 31%, C 17%", "motion": "shifts CN₂ groups"}, {"frequency_cm-1": 34, "symmetry": "B3g", "relative_intensity": null, "raman_active": true, "kinetic_energy": "Sr 53%, Zn 32%, N 15%"}, {"frequency_cm-1": 44, "symmetry": "B1g", "relative_intensity": null, "raman_active": true, "kinetic_energy": "Sr 39%, Zn 34%, N 27%"}, {"frequency_cm-1": 98, "symmetry": "Ag", "relative_intensity": null, "raman_active": true, "kinetic_energy": "Sr 50%, Zn 33%"}, {"frequency_cm-1": 100, "symmetry": "B1u (∥ c)", "relative_intensity": 0, "raman_active": false, "kinetic_energy": "N 59%, Zn 27%"}, {"frequency_cm-1": 100, "symmetry": "B1g", "relative_intensity": null, "raman_active": true, "kinetic_energy": "Zn 46%, Sr 36%"}, {"frequency_cm-1": 102, "symmetry": "B3g", "relative_intensity": null, "raman_active": true, "kinetic_energy": "N 52%, Sr 26%"}, {"frequency_cm-1": 105, "symmetry": "B3g", "relative_intensity": null, "raman_active": true, "kinetic_energy": "N 86%", "motion": "turns CN₂ groups"}, {"frequency_cm-1": 105, "symmetry": "B3u (∥ a)", "relative_intensity": 0, "raman_active": false, "kinetic_energy": "Zn 54%, Sr 33%"}, {"frequency_cm-1": 147, "symmetry": "B2u (∥ b)", "relative_intensity": 0, "raman_active": false, "kinetic_energy": "Sr 51%, Zn 43%"}, {"frequency_cm-1": 166, "symmetry": "Au", "relative_intensity": null, "raman_active": false, "kinetic_energy": "N 70%, C 30%", "motion": "shifts CN₂ groups"}, {"frequency_cm-1": 174, "symmetry": "B2g", "relative_intensity": null, "raman_active": true, "kinetic_energy": "N 100%", "motion": "turns CN₂ groups"}, {"frequency_cm-1": 193, "symmetry": "B3u (∥ a)", "relative_intensity": 2, "raman_active": false, "kinetic_energy": "N 59%, C 25%", "motion": "shifts CN₂ groups"}, {"frequency_cm-1": 198, "symmetry": "B1u (∥ c)", "relative_intensity": 1, "raman_active": false, "kinetic_energy": "N 49%, Sr 27%, C 20%", "motion": "shifts CN₂ groups"}, {"frequency_cm-1": 209, "symmetry": "Ag", "relative_intensity": null, "raman_active": true, "kinetic_energy": "Sr 49%, Zn 41%"}, {"frequency_cm-1": 209, "symmetry": "B1g", "relative_intensity": null, "raman_active": true, "kinetic_energy": "N 86%", "motion": "turns CN₂ groups"}, {"frequency_cm-1": 223, "symmetry": "B3g", "relative_intensity": null, "raman_active": true, "kinetic_energy": "N 38%, Zn 33%, Sr 21%"}, {"frequency_cm-1": 231, "symmetry": "B1u (∥ c)", "relative_intensity": 0, "raman_active": false, "kinetic_energy": "N 68%, Zn 23%", "motion": "turns CN₂ groups"}, {"frequency_cm-1": 255, "symmetry": "B3u (∥ a)", "relative_intensity": 2, "raman_active": false, "kinetic_energy": "N 65%, C 17%, Sr 15%"}, {"frequency_cm-1": 257, "symmetry": "B1g", "relative_intensity": null, "raman_active": true, "kinetic_energy": "N 66%, Sr 18%, C 16%"}, {"frequency_cm-1": 262, "symmetry": "B2u (∥ b)", "relative_intensity": 9, "raman_active": false, "kinetic_energy": "N 53%, C 20%, Zn 18%", "motion": "shifts CN₂ groups"}, {"frequency_cm-1": 302, "symmetry": "Ag", "relative_intensity": null, "raman_active": true, "kinetic_energy": "N 54%, Zn 24%, C 21%", "motion": "shifts CN₂ groups"}, {"frequency_cm-1": 305, "symmetry": "B2u (∥ b)", "relative_intensity": 2, "raman_active": false, "kinetic_energy": "N 65%, C 29%", "motion": "shifts CN₂ groups"}, {"frequency_cm-1": 339, "symmetry": "B3g", "relative_intensity": null, "raman_active": true, "kinetic_energy": "N 78%, Zn 21%", "motion": "turns CN₂ groups"}, {"frequency_cm-1": 343, "symmetry": "B1u (∥ c)", "relative_intensity": 1, "raman_active": false, "kinetic_energy": "N 52%, C 32%, Zn 16%", "motion": "shifts CN₂ groups"}, {"frequency_cm-1": 399, "symmetry": "B1g", "relative_intensity": null, "raman_active": true, "kinetic_energy": "N 63%, C 23%", "motion": "stretches Zn–N"}, {"frequency_cm-1": 400, "symmetry": "B3u (∥ a)", "relative_intensity": 1, "raman_active": false, "kinetic_energy": "N 64%, C 23%", "motion": "stretches Zn–N"}, {"frequency_cm-1": 409, "symmetry": "B2u (∥ b)", "relative_intensity": 0, "raman_active": false, "kinetic_energy": "N 53%, C 41%", "motion": "shifts CN₂ groups"}, {"frequency_cm-1": 446, "symmetry": "Ag", "relative_intensity": null, "raman_active": true, "kinetic_energy": "N 97%", "motion": "turns CN₂ groups"}, {"frequency_cm-1": 611, "symmetry": "B1u (∥ c)", "relative_intensity": 0, "raman_active": false, "kinetic_energy": "C 71%, N 29%", "motion": "bends CN₂ groups"}, {"frequency_cm-1": 624, "symmetry": "B3g", "relative_intensity": null, "raman_active": true, "kinetic_energy": "C 69%, N 31%", "motion": "bends CN₂ groups"}, {"frequency_cm-1": 629, "symmetry": "Au", "relative_intensity": null, "raman_active": false, "kinetic_energy": "C 70%, N 30%", "motion": "bends CN₂ groups"}, {"frequency_cm-1": 633, "symmetry": "B3u (∥ a)", "relative_intensity": 0, "raman_active": false, "kinetic_energy": "C 69%, N 31%", "motion": "bends CN₂ groups"}, {"frequency_cm-1": 686, "symmetry": "B1u (∥ c)", "relative_intensity": 1, "raman_active": false, "kinetic_energy": "C 60%, N 40%", "motion": "bends CN₂ groups"}, {"frequency_cm-1": 703, "symmetry": "B3u (∥ a)", "relative_intensity": 1, "raman_active": false, "kinetic_energy": "C 55%, N 45%", "motion": "bends CN₂ groups"}, {"frequency_cm-1": 706, "symmetry": "B1g", "relative_intensity": null, "raman_active": true, "kinetic_energy": "C 54%, N 45%", "motion": "bends CN₂ groups"}, {"frequency_cm-1": 719, "symmetry": "B2u (∥ b)", "relative_intensity": 0, "raman_active": false, "kinetic_energy": "C 56%, N 44%", "motion": "bends CN₂ groups"}, {"frequency_cm-1": 1295, "symmetry": "B2u (∥ b)", "relative_intensity": 1, "raman_active": false, "kinetic_energy": "N 98%", "motion": "stretches C–N symmetrically"}, {"frequency_cm-1": 1300, "symmetry": "Ag", "relative_intensity": null, "raman_active": true, "kinetic_energy": "N 98%", "motion": "stretches C–N symmetrically"}, {"frequency_cm-1": 1328, "symmetry": "B3g", "relative_intensity": null, "raman_active": true, "kinetic_energy": "N 100%", "motion": "stretches C–N symmetrically"}, {"frequency_cm-1": 1333, "symmetry": "Ag", "relative_intensity": null, "raman_active": true, "kinetic_energy": "N 100%", "motion": "stretches C–N symmetrically"}, {"frequency_cm-1": 2058, "symmetry": "B1u (∥ c)", "relative_intensity": 0, "raman_active": false, "kinetic_energy": "C 71%, N 29%", "motion": "stretches C–N antisymmetrically"}, {"frequency_cm-1": 2093, "symmetry": "B2u (∥ b)", "relative_intensity": 100, "raman_active": false, "kinetic_energy": "C 71%, N 28%", "motion": "stretches C–N antisymmetrically"}, {"frequency_cm-1": 2111, "symmetry": "Ag", "relative_intensity": null, "raman_active": true, "kinetic_energy": "C 69%, N 31%", "motion": "stretches C–N antisymmetrically"}, {"frequency_cm-1": 2246, "symmetry": "B2u (∥ b)", "relative_intensity": 0, "raman_active": false, "kinetic_energy": "C 68%, N 32%", "motion": "stretches C–N antisymmetrically"}]}}, "structure": {"cell": {"a": 3.601, "b": 19.968, "c": 6.367}, "sites": [["Sr", "4c", 0, 0.3783, 0.25], ["Zn", "4c", 0, 0.1199, 0.25], ["C", "4a", 0, 0, 0], ["C", "4c", 0, 0.7289, 0.25], ["N", "4c", 0, 0.6659, 0.25], ["N", "4c", 0, 0.7889, 0.25], ["N", "8f", 0, 0.0613, 0.506]], "relaxed_in": "r²SCAN", "starting_structure": "a calculated one from the Open Quantum Materials Database"}, "ground_state": {"method": "r²SCAN", "program": "dft", "energy_above_hull_meV_per_atom": 0, "magnetic_order": "none"}, "notes_on_the_results": {"notes": ["No line or strength counts as a value, since the structure is unstable.", "The Born charges, as means over directions and each element's atoms, are 2.67 for Sr, 2.21 for Zn, 1.48 for C and −1.96 for N. A line's dipole needn't follow from the mean Born charges, since their principal values run from 1.84 to 2.73 for Zn, from −0.20 to 4.72 for C and from −3.88 to −0.71 for N.", "An imaginary frequency means that in r²SCAN the crystal would distort along that vibration. Moving the atoms along the vibration at 43i cm⁻¹ would lower the space group to Cmc2_1."]}, "run_times": {"this_property": ["r²SCAN DFPT Γ-point phonons, permittivity and Born charges with their ground state (16 atoms, 40 k-points, further k-points of its own for the field's response): 46 s on 16 vCPUs (Intel Xeon)."]}}